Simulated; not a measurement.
{"series": "Ions by the loss of PF3 from Rh(PF3)X, in the gas", "what_changes": "the ligand X", "about": "These values are gathered from the members' own records, and the series may have further members that aren't given here. A pair of members is compared in the methods that have both. The methods disagree on it if two put it in opposite orders, each by more than any stated margin, and it's otherwise too close to tell if one is within that margin. Signs are counted likewise. A percentage is null where the mean size is within the margin. Agreement between methods doesn't show that they're right.", "quantities": [{"quantity": "the threshold at 0 K of dissociative attachment, with the electron on what is lost, in eV", "methods_and_checks": ["A threshold is the least energy that an electron has to bring for the parts at rest, with no barrier or resonance calculated, and a negative one means that the step gives out energy. Single points in PySCF, in a triple-zeta basis with diffuse functions (quadruple zeta for CCSD(T)), on ωB97X-D3(BJ) structures, with a shared spin–orbit shift and, unless the value is vertical, zero-point energy. A member may never have been made. Each ion has the lowest form that any start reached. Other isomers weren't searched for, and may lie lower. Thresholds of attachment aren't checked against measurements."], "members": [{"member": "e⁻ + RhCp(PF3) → RhCp + PF3⁻ (X = Cp)", "note": "The methods disagree on the spin of RhCp(PF3): the triplet is lower in PBE0-D3(BJ) and r²SCAN-D4, by up to 0.07 eV. The relaxed RhCp(PF3) is taken as the singlet in every method.", "ωB97M-V": 2.12, "PBE0-D3(BJ)": 2.13, "r²SCAN-D4": 2.34, "B2GP-PLYP-D3(BJ)": 2.64}, {"member": "e⁻ + RhH(PF3) → RhH + PF3⁻ (X = H)", "note": "ωB97M-V is 0.41 eV from CCSD(T) for this value, so the main value is unsure.", "ωB97M-V": 2.27, "PBE0-D3(BJ)": 2.24, "r²SCAN-D4": 2.44, "B2GP-PLYP-D3(BJ)": 2.69, "CCSD(T)": 2.69}, {"member": "e⁻ + RhCl(PF3) → RhCl + PF3⁻ (X = Cl)", "note": "The singlet of RhCl(PF3) lies too close to its triplet to be sure of its spin.", "ωB97M-V": 2.0, "PBE0-D3(BJ)": 2.11, "r²SCAN-D4": 2.32, "B2GP-PLYP-D3(BJ)": 2.26, "CCSD(T)": 2.35}], "agreement": {"margin": 0.05, "all methods": {"on_each_member's_sign": {"agree": 3, "disagree": 0}, "on_each_pair's_order": {"agree": 1, "disagree": 0, "too_close_to_tell": 2}}, "PBE0-D3(BJ) against ωB97M-V": {"on_each_member's_sign": {"agree": 3, "disagree": 0}, "on_each_pair's_order": {"agree": 2, "disagree": 0, "too_close_to_tell": 1}, "mean_difference": 0.03, "mean_absolute_difference_as_percent_of_the_mean_size": 2.3, "mean_absolute_difference_in_changes_between_members_as_percent_of_their_mean_size": 51.9}, "r²SCAN-D4 against ωB97M-V": {"on_each_member's_sign": {"agree": 3, "disagree": 0}, "on_each_pair's_order": {"agree": 2, "disagree": 0, "too_close_to_tell": 1}, "mean_difference": 0.237, "mean_absolute_difference_as_percent_of_the_mean_size": 11.1, "mean_absolute_difference_in_changes_between_members_as_percent_of_their_mean_size": 55.6}, "B2GP-PLYP-D3(BJ) against ωB97M-V": {"on_each_member's_sign": {"agree": 3, "disagree": 0}, "on_each_pair's_order": {"agree": 2, "disagree": 0, "too_close_to_tell": 1}, "mean_difference": 0.4, "mean_absolute_difference_as_percent_of_the_mean_size": 18.8, "mean_absolute_difference_in_changes_between_members_as_percent_of_their_mean_size": 96.3}, "CCSD(T) against ωB97M-V": {"on_each_member's_sign": {"agree": 2, "disagree": 0}, "on_each_pair's_order": {"agree": 1, "disagree": 0}, "mean_difference": 0.385, "mean_absolute_difference_as_percent_of_the_mean_size": 18.0, "mean_absolute_difference_in_changes_between_members_as_percent_of_their_mean_size": 25.9}}}, {"quantity": "the threshold at 0 K of dissociative ionisation, in eV", "methods_and_checks": ["A threshold is the least energy that an electron has to bring for the parts at rest, with no barrier or resonance calculated, and a negative one means that the step gives out energy. Single points in PySCF, in a triple-zeta basis with diffuse functions (quadruple zeta for CCSD(T)), on ωB97X-D3(BJ) structures, with a shared spin–orbit shift and, unless the value is vertical, zero-point energy. A member may never have been made. Each ion has the lowest form that any start reached. Other isomers weren't searched for, and may lie lower. The check that follows covers only the members that are marked as within it. On 16 measured thresholds of dissociative ionisation (of halomethanes, three hydrides and three carbonyls), ωB97M-V is off by a mean of 0.25 eV (2.1%), which passes the limit of 3% that was set beforehand, as do its trends."], "members": [{"member": "e⁻ + RhCp(PF3) → RhCp⁺ + PF3 + 2 e⁻ (X = Cp)", "note": "The methods disagree on the spin of RhCp(PF3): the triplet is lower in PBE0-D3(BJ) and r²SCAN-D4, by up to 0.07 eV. The relaxed RhCp(PF3) is taken as the singlet in every method.", "ωB97M-V": 8.32, "PBE0-D3(BJ)": 8.47, "r²SCAN-D4": 8.65, "B2GP-PLYP-D3(BJ)": 8.72}, {"member": "e⁻ + RhH(PF3) → RhH⁺ + PF3 + 2 e⁻ (X = H)", "note": "ωB97M-V is 0.46 eV from CCSD(T) for this value, so the main value is unsure.", "ωB97M-V": 10.17, "PBE0-D3(BJ)": 10.57, "r²SCAN-D4": 10.96, "B2GP-PLYP-D3(BJ)": 10.82, "CCSD(T)": 10.63}, {"member": "e⁻ + RhCl(PF3) → RhCl⁺ + PF3 + 2 e⁻ (X = Cl)", "note": "The singlet of RhCl(PF3) lies too close to its triplet to be sure of its spin.", "ωB97M-V": 10.66, "PBE0-D3(BJ)": 10.81, "r²SCAN-D4": 10.93, "B2GP-PLYP-D3(BJ)": 10.97, "CCSD(T)": 10.85}], "agreement": {"margin": 0.05, "all methods": {"on_each_member's_sign": {"agree": 3, "disagree": 0}, "on_each_pair's_order": {"agree": 2, "disagree": 0, "too_close_to_tell": 1}}, "PBE0-D3(BJ) against ωB97M-V": {"on_each_member's_sign": {"agree": 3, "disagree": 0}, "on_each_pair's_order": {"agree": 3, "disagree": 0}, "mean_difference": 0.233, "mean_absolute_difference_as_percent_of_the_mean_size": 2.4, "mean_absolute_difference_in_changes_between_members_as_percent_of_their_mean_size": 10.7}, "r²SCAN-D4 against ωB97M-V": {"on_each_member's_sign": {"agree": 3, "disagree": 0}, "on_each_pair's_order": {"agree": 2, "disagree": 0, "too_close_to_tell": 1}, "mean_difference": 0.463, "mean_absolute_difference_as_percent_of_the_mean_size": 4.8, "mean_absolute_difference_in_changes_between_members_as_percent_of_their_mean_size": 22.2}, "B2GP-PLYP-D3(BJ) against ωB97M-V": {"on_each_member's_sign": {"agree": 3, "disagree": 0}, "on_each_pair's_order": {"agree": 3, "disagree": 0}, "mean_difference": 0.453, "mean_absolute_difference_as_percent_of_the_mean_size": 4.7, "mean_absolute_difference_in_changes_between_members_as_percent_of_their_mean_size": 14.5}, "CCSD(T) against ωB97M-V": {"on_each_member's_sign": {"agree": 2, "disagree": 0}, "on_each_pair's_order": {"agree": 1, "disagree": 0}, "mean_difference": 0.325, "mean_absolute_difference_as_percent_of_the_mean_size": 3.1, "mean_absolute_difference_in_changes_between_members_as_percent_of_their_mean_size": 55.1}}}, {"quantity": "the threshold at 0 K of dissociative attachment, with the electron on what remains, in eV", "methods_and_checks": ["A threshold is the least energy that an electron has to bring for the parts at rest, with no barrier or resonance calculated, and a negative one means that the step gives out energy. Single points in PySCF, in a triple-zeta basis with diffuse functions (quadruple zeta for CCSD(T)), on ωB97X-D3(BJ) structures, with a shared spin–orbit shift and, unless the value is vertical, zero-point energy. A member may never have been made. Each ion has the lowest form that any start reached. Other isomers weren't searched for, and may lie lower. Thresholds of attachment aren't checked against measurements."], "members": [{"member": "e⁻ + RhCp(PF3) → RhCp⁻ + PF3 (X = Cp)", "note": "The methods disagree on the spin of RhCp(PF3): the triplet is lower in PBE0-D3(BJ) and r²SCAN-D4, by up to 0.07 eV. The relaxed RhCp(PF3) is taken as the singlet in every method.", "ωB97M-V": 1.25, "PBE0-D3(BJ)": 1.3, "r²SCAN-D4": 1.39, "B2GP-PLYP-D3(BJ)": 1.67}, {"member": "e⁻ + RhH(PF3) → RhH⁻ + PF3 (X = H)", "note": "In the reference determinant of CCSD(T), RhH⁻ is a mixture of spins (⟨S²⟩ is 1.13, against 0.75 for a pure doublet), which makes CCSD(T) and B2GP-PLYP-D3(BJ) less sure.", "ωB97M-V": 1.13, "PBE0-D3(BJ)": 1.24, "r²SCAN-D4": 1.35, "B2GP-PLYP-D3(BJ)": 1.72, "CCSD(T)": 1.3}, {"member": "e⁻ + RhCl(PF3) → RhCl⁻ + PF3 (X = Cl)", "note": "The singlet of RhCl(PF3) lies too close to its triplet to be sure of its spin. In ωB97M-V, RhCl⁻ is a mixture of spins (⟨S²⟩ is 1.00, against 0.75 for a pure doublet), and no energy is corrected for that.", "ωB97M-V": 0.12, "PBE0-D3(BJ)": 0.4, "r²SCAN-D4": 0.51, "B2GP-PLYP-D3(BJ)": 0.51, "CCSD(T)": 0.32}], "agreement": {"margin": 0.05, "all methods": {"on_each_member's_sign": {"agree": 3, "disagree": 0}, "on_each_pair's_order": {"agree": 2, "disagree": 0, "too_close_to_tell": 1}}, "PBE0-D3(BJ) against ωB97M-V": {"on_each_member's_sign": {"agree": 3, "disagree": 0}, "on_each_pair's_order": {"agree": 3, "disagree": 0}, "mean_difference": 0.147, "mean_absolute_difference_as_percent_of_the_mean_size": 17.6, "mean_absolute_difference_in_changes_between_members_as_percent_of_their_mean_size": 20.4}, "r²SCAN-D4 against ωB97M-V": {"on_each_member's_sign": {"agree": 3, "disagree": 0}, "on_each_pair's_order": {"agree": 2, "disagree": 0, "too_close_to_tell": 1}, "mean_difference": 0.25, "mean_absolute_difference_as_percent_of_the_mean_size": 30.0, "mean_absolute_difference_in_changes_between_members_as_percent_of_their_mean_size": 22.1}, "B2GP-PLYP-D3(BJ) against ωB97M-V": {"on_each_member's_sign": {"agree": 3, "disagree": 0}, "on_each_pair's_order": {"agree": 2, "disagree": 0, "too_close_to_tell": 1}, "mean_difference": 0.467, "mean_absolute_difference_as_percent_of_the_mean_size": 56.0, "mean_absolute_difference_in_changes_between_members_as_percent_of_their_mean_size": 17.7}, "CCSD(T) against ωB97M-V": {"on_each_member's_sign": {"agree": 2, "disagree": 0}, "on_each_pair's_order": {"agree": 1, "disagree": 0}, "mean_difference": 0.185, "mean_absolute_difference_as_percent_of_the_mean_size": 29.6, "mean_absolute_difference_in_changes_between_members_as_percent_of_their_mean_size": 3.0}}}]}